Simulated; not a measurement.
{"formula": "Y4Ga2O9", "space_group": "P2_1/c", "property": "point defect", "of": {"defect": "O vacancy", "site": ["O", "4e", 0.3213, 0.7315, 0.387]}, "method": {"name": "r²SCAN supercell at one k-point, searched from several starting structures in PBEsol, corrected for its size, and set against HSE06's band edges", "program": "VASP 6.6.1, with our DFT code for the band edges and the permittivity, and pydefect 0.10.1 for the correction", "known_error": "Seven anion vacancies' levels were 0.6 eV from measured ones on average; formation energies were 0.5 eV off for Schottky and Frenkel pairs, nearly all in halides, and a like calculation of neutral oxygen vacancies was 0.8 eV off."}, "notes": ["Charges from +2 to 0 were calculated, in a supercell of 120 atoms whose images lie 11.4 Å apart. There, at one mean-value k-point, away from Γ, VASP relaxed ten defect structures with PBEsol, and then, with r²SCAN, the best at each charge that the defect held. A relaxation stops, often at its first step in the second functional, once it is predicted to gain under 4 meV more in the first or 8 meV in the second, and that gain is counted. One that runs out of steps may have up to 50 meV left. The size correction (after Kumagai and Oba) uses a static permittivity of 12.8 to 14.7 by axis. Of three sites it is on the one that is lowest at a charge of +2, by 0.41 and 0.91 eV in PBEsol. Its other charges were started only there, and on another site its levels may differ. Of the nine sites that O has, only three were calculated.", "The remaining notes are on the crystal's structure and ground state.", "The gap in r²SCAN is typically 20 to 30% too narrow, by our tests."], "caution": "Some of these results are doubtful; see the notes after them.", "structure": {"cell": {"a": 7.359, "b": 10.535, "c": 11.307, "beta": 107.87}, "sites": [["Y", "4e", 0.0841, 0.115, 0.4095], ["Y", "4e", 0.236, 0.6183, 0.7201], ["Y", "4e", 0.2741, 0.1001, 0.7995], ["Y", "4e", 0.4079, 0.6309, 0.058], ["Ga", "4e", 0.0851, 0.6729, 0.3914], ["Ga", "4e", 0.4463, 0.1678, 0.1209], ["O", "4e", 0.0251, 0.5149, 0.3266], ["O", "4e", 0.0351, 0.2345, 0.7478], ["O", "4e", 0.1179, 0.7393, 0.5455], ["O", "4e", 0.1882, 0.0058, 0.6052], ["O", "4e", 0.3136, 0.2356, 0.9719], ["O", "4e", 0.3213, 0.7315, 0.387], ["O", "4e", 0.3342, 0.0009, 0.3915], ["O", "4e", 0.4333, -0.0018, 0.141], ["O", "4e", 0.4783, 0.2467, 0.7688]], "relaxed_in": "r²SCAN", "starting_structure": "a calculated one from the Materials Project"}, "values": {"host_band_gap_eV": 5.34, "stable_charges": [2, 0], "further_charges_may_be_stable": true, "transition_levels": [{"charges": "+2/0", "above_valence_band_eV": 2.9, "below_conduction_band_eV": 2.44}], "formation_energy_with_fermi_level_at_valence_band_top_eV": {"+2": -5.63, "+1": -2.08, "0": 0.16}, "formation_energy_with_fermi_level_in_mid_gap_eV": -0.29, "growth_for_these_energies": {"favours_the_defect": "most", "chemical_potentials_from_elements_at_0_K_eV": {"O": -3.65}, "in_equilibrium_with": ["the phases into which the crystal would decompose, in its place", "elemental Ga", "solid Y₂O₃ from the Materials Project", "solid Y₃Ga₅O₁₂ from the Materials Project"]}, "opposite_growth": {"chemical_potentials_from_elements_at_0_K_eV": {"O": -1.1}, "in_equilibrium_with": ["the phases into which the crystal would decompose, in its place", "O₂ gas at 1000 K and 1 bar"], "adds_to_formation_energy_eV": 2.55}}, "ground_state": {"method": "r²SCAN", "program": "our DFT code", "energy_above_hull_meV_per_atom": 29, "magnetic_order": "none"}, "notes_on_the_results": {"notes": ["Aligned by the mean electrostatic potential, HSE06's valence-band top lies 0.76 eV below r²SCAN's, and its conduction-band bottom 0.31 eV above r²SCAN's, whose gap is 4.26 eV with the supercell's settings. Unless it is said below, a deep level stays put while those edges move, so its depth changes by that edge's shift.", "The level (+2/0) takes more than one electron at once (negative U), and there the charge +1 lies 0.65 eV higher.", "At a charge of +2, one O atom nearby moves 1.3 Å towards the site, and then has 2 Ga at 1.83 to 1.91 Å and 1 Y at 2.30 Å. At a charge of 0, its 2 nearest Ga (at first 1.86 Å away) move about 0.4 Å inwards.", "These energies put the crystal 29 meV per atom above its competing phases of other formulas, which is within the functional's error, so it is taken as level with them, which narrows the chemical potentials' range or fixes them.", "No run was made at a negative charge, since the search stops where PBEsol shows no level of the defect's own for more electrons, so such a state isn't ruled out.", "O₂ is taken as no richer than at 1000 K and 1 bar, and all else is at 0 K. With the Fermi level less than 2.81 eV above the valence-band top its energy is below zero, so it would form until it had pushed the Fermi level back.", "Only the nearest neighbours are listed, so longer bonds may be left out. HSE06 often makes so wide a gap too narrow, by a few tenths of an eV or, in the widest, by over 2 eV, so levels may lie further from one edge or both than is given, and one just inside the true gap may be missed. The edges' error also passes into the formation energies of charged states, and of those with a shallow or localised carrier."]}, "run_times": {"this_property": ["Our DFT code, r²SCAN single point (60 atoms, 12 k-points): 13 s on 16 vCPUs (Intel Xeon).", "Our DFT code, HSE06 single point with band energies (60 atoms, 6 k-points, bands at 1 k-point): 2.7 min on 32 vCPUs (Intel Xeon).", "Our DFT code, r²SCAN single point with band energies (60 atoms, 24 k-points, bands at 4 k-points): 22 s on 16 vCPUs (Intel Xeon).", "Our DFT code, r²SCAN DFPT Γ-point phonons, permittivity and Born charges with their ground state (60 atoms, 12 k-points, further k-points of its own for the field's response): 8.4 min on 16 vCPUs (Intel Xeon).", "pydefect, finite-size charge corrections, 8 runs: 1 to 3 s each on 4 vCPUs, summing to 15 s.", "Its runs, timed or not, include those on the perfect crystal, and any on an element, but not those behind its hull of competing phases."]}}